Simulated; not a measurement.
{"formula": "Sm2Zn(SO4)2(TeO3)2", "space_group": "P-1", "property": "refractive index and optical absorption", "method": {"name": "r²SCAN by independent particles, moved to HSE06's gap, without excitons, local fields, phonons or spin–orbit coupling", "program": "our DFT code"}, "notes": ["If p, d or f levels of Te form a band edge, spin–orbit coupling mixes them, which can brighten a weak or forbidden transition, though not one that parity forbids, and can shrink the spread between polarisations. The 4f electrons of Sm are held in the core, so every transition from or to them is missing, and the real crystal can absorb light below these onsets.", "Coordinates of k are in the reciprocal axes of the conventional cell.", "The remaining notes are on the crystal's structure and ground state.", "Sm is calculated as trivalent, with its 4f electrons held in the core, so their moment and levels are left out. Its PAW file is pslibrary's, regenerated with an added f projector that was set by agreement with VASP.", "Sm's empty 4f level may really lie below the conduction band, and narrow the gap.", "The gap in r²SCAN is usually too narrow, unless a real 4f level lies inside it.", "The ground state's values with spin–orbit coupling are our DFT code's without it, plus the changes that VASP finds in r²SCAN, since our DFT code can't add it with our PAW files that hold 4f electrons in the core."], "values": {"refractive_index_at_long_wavelengths": 1.8, "electronic_permittivity": 3.26, "refractive_index_at_589_nm": 1.83, "refractive_index_at_589_nm_by_polarisation": {"at 31° from c": 1.78, "at 55° from b": 1.84, "at 22° from a": 1.87}, "birefringence_at_long_wavelengths": 0.08, "birefringence_at_589_nm": 0.089, "abbe_number": 45, "onset_of_direct_absorption_at_1_per_μm_eV": 5.96, "onset_above_band_gap_eV": 0.12, "onset_of_direct_absorption_at_10_per_μm_eV": 5.99, "direct_absorption_at_589_nm_per_μm": 0, "efficiency_of_an_ideal_solar_cell_0.5_μm_thick_by_direct_absorption_percent": 0.0}, "structure": {"cell": {"a": 5.314, "b": 7.912, "c": 8.184, "alpha": 64.3, "beta": 73.12, "gamma": 85.99}, "sites": [["Sm", "2i", 0.0834, 0.2507, 0.5168], ["Zn", "1a", 0, 0, 0], ["Te", "2i", 0.4815, 0.7312, 0.1573], ["S", "2i", 0.2312, 0.7521, 0.7529], ["O", "2i", 0.0964, 0.5918, 0.7591], ["O", "2i", 0.1256, 0.774, 0.929], ["O", "2i", 0.1786, 0.9205, 0.5893], ["O", "2i", 0.2497, 0.9241, 0.1628], ["O", "2i", 0.2542, 0.5647, 0.3911], ["O", "2i", 0.2813, 0.1908, 0.7543], ["O", "2i", 0.4835, 0.2707, 0.281]], "relaxed_in": "r²SCAN", "starting_structure": "a calculated one from the Materials Project"}, "ground_state": {"method": "r²SCAN", "program": "our DFT code", "energy_above_hull_meV_per_atom": 0, "magnetic_order_without_4f_moments": "none"}, "notes_on_the_results": {"notes": ["Every transition is moved up by 1.14 eV, which makes the least direct gap 5.96 eV, as in HSE06. The band gap in HSE06 is 5.84 eV, and without phonons nothing is absorbed between the two.", "The transition across r²SCAN's least direct gap, at a point near k = (0.14, 0.24, 0.45), is weak: its Kane energy 2|p|²/m is 0.10 eV, as a mean over polarisations. The first transition at that point whose mean Kane energy is 1 eV or more lies 1.10 eV higher. But absorption is strong just above that gap, so the transition across the least direct gap doesn't describe the edge.", "Some polarisation reaches 1 per μm at 5.96 eV, and at 6.31 eV all of them do, a spread of 0.35 eV. The first polarisation lies at 42° from a and the last at 40° from c, 90° apart.", "Up to 13 eV, the mean ε₂, smoothed, has peaks of 3.2 at 6.9 eV, 3.0 at 7.3 eV, 3.4 at 9.0 eV and 3.5 at 11.6 eV.", "The onsets share the error of HSE06's gap. In our tests on crystals other than halides to which it gave 4 to 6 eV, HSE06 missed 14 measured band gaps by 0.4 eV on average, nearly always too narrow, and 28 edges of absorption by as much, either way."], "on_the_method": {"known_error": "We have no test with 4f electrons held in the core, and in our tests on 54 other crystals with direct gaps over 1.2 eV, it missed the refractive index measured below the gap by 3% on average."}}, "run_times": {"this_property": ["Our DFT code, HSE06 single point with band energies (21 atoms, 24 k-points, bands at 5 k-points): 2.2 min on 16 vCPUs (AMD EPYC).", "Our DFT code, r²SCAN single point with independent-particle optics, 2 runs (21 atoms, 60 k-points): 17 s (1 k-point for the optics, 50 empty bands) and 5.1 min (74 empty bands) on 16 vCPUs.", "Together these used 2.0 vCPU-hours."]}}